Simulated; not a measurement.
{"material": "amorphous Si₀.₇Mg₀.₃O₁.₇ on SiGe", "family": "amorphous insulators on silicon, germanium and other cubic channels", "design": {"channel": "SiGe", "host": "Si", "guest": "Mg", "share": 0.3, "nitrogen": 0}, "what": "one cell of amorphous Si₀.₇Mg₀.₃O₁.₇", "formula": "Mg13O75Si31", "method": "Quenched from the melt with the learned potential PET-MAD, which also gave the vibrations, and relaxed with its cell in r²SCAN (our DFT code). The gap with vibrations is from one snapshot, so its difference from the gap at rest is noisy. A gap is at Γ. It passes over one filled level for every 20 anions, and up to as many empty ones that are spread over fewer than ten atoms. The optical permittivity is from r²SCAN in VASP.", "check_against_measurements": {"summary": "This method failed its check, against internal photoemission from one group on 12 channels and photoemission from seven groups on silicon. Between channels, a change in the insulator's conduction edge over the channel's valence edge was 0.68 eV off (root mean square), where 0.5 was allowed and predicting no change gives 0.70. A change of insulator was 0.69 eV off for electrons, against 0.64, and 0.87 for holes, against 0.92. Without silica, both were about twice as far off as predicting no change. Against internal photoemission, the conduction edges of insulators other than silica lay 0.5 eV too low on silicon, on average, and 0.5 eV too high on germanium. Barriers for holes were 0.7 eV too high on average, and Al₂O₃'s and HfO₂'s on silicon 0.9 to 2.3 eV too high. Nine of the alloy channels weren't compared, SiGe among them. The channel's gap, which the barrier for electrons subtracts, is unchecked, as are the density, the permittivity and the bonds.", "properties": {}}, "caveats": ["By our own rule, a cell is partly crystallised if its cations' strongest Bragg peak is over half a perfect crystal's. Glassy ones have 0.15 to 0.4 of it, and some lie between.", "The hybrid's gaps of these glasses can miss those of real films by about 2 eV either way. Silica's is 9.9 eV against a measured 8.9 (Afanas'ev and Stesmans, 2000)."], "quench_ps": 14.1, "partly_crystallised": false, "density_g_cm3": 2.345, "optical_permittivity_zz": 2.239, "gap_ev": {"r2scan": 4.674, "hse06": 5.714, "dielectric_dependent_pbe0": 8.428, "dielectric_dependent_pbe0_with_vibrations": 8.113}, "cations": {"Mg": {"anions_around": 4.462, "median_bond_angstrom": 2.025}, "Si": {"anions_around": 4.0, "median_bond_angstrom": 1.623}}, "largest_force_left_ev_angstrom": 0.036, "structure_from_learned_potential": {"lattice_angstrom": [[12.012, 0.0, 0.0], [0.0, 12.012, 0.0], [0.0, 0.0, 12.012]], "sites_fractional": [["O", 0.2001, 0.0135, 0.607], ["Mg", 0.349, 0.2321, 0.1746], ["O", 0.0474, 0.4184, 0.0676], ["O", 0.186, 0.5875, 0.1049], ["Si", 0.9721, 0.7633, 0.0625], ["O", 0.7852, 0.7042, 0.2516], ["Mg", 0.7264, 0.5182, 0.9827], ["O", 0.7787, 0.1168, 0.4021], ["O", 0.3266, 0.8367, 0.1086], ["Mg", 0.7704, 0.0959, 0.6896], ["O", 0.319, 0.4562, 0.6181], ["O", 0.1802, 0.2253, 0.5667], ["O", 0.745, 0.3812, 0.7583], ["O", 0.6252, 0.0737, 0.1804], ["O", 0.6843, 0.6356, 0.0766], ["O", 0.0281, 0.3622, 0.6297], ["O", 0.0958, 0.9835, 0.3777], ["O", 0.0456, 0.7956, 0.1722], ["Si", 0.8246, 0.3417, 0.2628], ["Si", 0.0738, 0.2926, 0.5236], ["O", 0.1486, 0.5147, 0.7372], ["O", 0.8243, 0.1029, 0.0347], ["O", 0.641, 0.689, 0.5032], ["O", 0.7462, 0.586, 0.8428], ["O", 0.2543, 0.3373, 0.7924], ["Mg", 0.6874, 0.181, 0.0803], ["Si", 0.5214, 0.3213, 0.9573], ["O", 0.8403, 0.3958, 0.9844], ["Mg", 0.6179, 0.1874, 0.308], ["Mg", 0.1059, 0.3248, 0.2584], ["O", 0.8275, 0.5942, 0.429], ["Si", 0.2672, 0.1275, 0.592], ["O", 0.7922, 0.2211, 0.5877], ["Mg", 0.2014, 0.7495, 0.1621], ["Si", 0.7671, 0.5826, 0.3074], ["O", 0.0305, 0.8193, 0.9545], ["O", 0.0534, 0.5239, 0.2576], ["Si", 0.291, 0.4984, 0.1346], ["O", 0.2546, 0.3819, 0.187], ["Si", 0.846, 0.2179, 0.4678], ["O", 0.646, 0.8466, 0.1406], ["O", 0.3545, 0.4819, 0.0198], ["O", 0.3679, 0.3401, 0.4427], ["Si", 0.8688, 0.8811, 0.5717], ["O", 0.8424, 0.7477, 0.5861], ["Si", 0.3551, 0.9486, 0.1783], ["O", 0.3382, 0.0594, 0.0982], ["Si", 0.0775, 0.93, 0.892], ["O", 0.4948, 0.5133, 0.4953], ["Si", 0.304, 0.033, 0.9637], ["Si", 0.5588, 0.6143, 0.4282], ["O", 0.9798, 0.2047, 0.4776], ["O", 0.2652, 0.9686, 0.2768], ["O", 0.8642, 0.9047, 0.4348], ["O", 0.7806, 0.9551, 0.6337], ["Si", 0.056, 0.5398, 0.1259], ["Si", 0.3354, 0.2321, 0.8131], ["O", 0.4562, 0.6901, 0.3814], ["O", 0.9784, 0.0249, 0.8839], ["O", 0.1257, 0.8922, 0.7724], ["O", 0.9252, 0.5237, 0.7263], ["O", 0.8113, 0.3293, 0.3996], ["Si", 0.9666, 0.3593, 0.9737], ["Si", 0.7198, 0.2646, 0.8212], ["O", 0.3408, 0.159, 0.701], ["O", 0.5586, 0.2309, 0.4716], ["O", 0.4729, 0.9319, 0.2371], ["Si", 0.2729, 0.4616, 0.7443], ["O", 0.4599, 0.6688, 0.9488], ["O", 0.8439, 0.7999, 0.0674], ["Si", 0.7354, 0.7431, 0.1286], ["Si", 0.1257, 0.9006, 0.6363], ["Si", 0.7895, 0.9874, 0.3584], ["O", 0.9886, 0.2236, 0.9882], ["O", 0.3627, 0.5776, 0.2197], ["O", 0.8558, 0.996, 0.2442], ["O", 0.994, 0.9135, 0.6079], ["O", 0.4784, 0.2727, 0.0708], ["O", 0.7422, 0.5464, 0.6229], ["Mg", 0.425, 0.8139, 0.9768], ["Si", 0.7671, 0.6481, 0.5387], ["O", 0.4555, 0.2835, 0.8454], ["Si", 0.4352, 0.5434, 0.9293], ["Si", 0.6056, 0.9484, 0.22], ["O", 0.6339, 0.5598, 0.3306], ["O", 0.9407, 0.2796, 0.2294], ["O", 0.2418, 0.7331, 0.3226], ["Si", 0.0315, 0.4442, 0.737], ["O", 0.396, 0.9541, 0.9132], ["O", 0.7197, 0.2758, 0.2101], ["O", 0.8316, 0.1813, 0.8307], ["O", 0.357, 0.1239, 0.4902], ["O", 0.0646, 0.0395, 0.1775], ["O", 0.2899, 0.1581, 0.9147], ["O", 0.1796, 0.9796, 0.9638], ["O", 0.1969, 0.1835, 0.2749], ["Si", 0.3702, 0.4607, 0.497], ["Mg", 0.6416, 0.2764, 0.5989], ["Mg", 0.2117, 0.8721, 0.4166], ["Si", 0.4308, 0.22, 0.4273], ["O", 0.9775, 0.6264, 0.0592], ["O", 0.6525, 0.2709, 0.9413], ["O", 0.8167, 0.4764, 0.2399], ["O", 0.0224, 0.379, 0.8526], ["O", 0.1035, 0.3763, 0.4233], ["O", 0.4492, 0.1947, 0.2978], ["O", 0.2885, 0.5477, 0.4239], ["Mg", 0.9269, 0.1244, 0.1648], ["Mg", 0.1197, 0.5311, 0.3996], ["O", 0.6637, 0.9401, 0.3436], ["O", 0.3673, 0.5272, 0.8121], ["Mg", 0.9901, 0.9135, 0.2704], ["Si", 0.3396, 0.6433, 0.3347], ["Si", 0.7906, 0.5139, 0.7456], ["Si", 0.1529, 0.0573, 0.277], ["O", 0.6441, 0.193, 0.7375], ["Si", 0.9076, 0.1283, 0.9343], ["O", 0.1806, 0.8078, 0.5594], ["O", 0.5452, 0.4571, 0.9408]]}, "structure_after_r2scan": {"lattice_angstrom": [[11.857, -0.033, -0.137], [-0.033, 11.621, -0.001], [-0.137, -0.001, 12.269]], "sites_fractional": [["O", 0.2116, 0.9927, 0.5928], ["Mg", 0.3551, 0.2358, 0.1764], ["O", 0.0487, 0.4131, 0.0634], ["O", 0.1841, 0.5897, 0.103], ["Si", 0.967, 0.7607, 0.0569], ["O", 0.7811, 0.7141, 0.2458], ["Mg", 0.7251, 0.5209, 0.9682], ["O", 0.774, 0.1141, 0.4022], ["O", 0.3279, 0.8374, 0.1162], ["Mg", 0.764, 0.0928, 0.6812], ["O", 0.325, 0.4699, 0.6214], ["O", 0.1812, 0.2157, 0.5652], ["O", 0.7376, 0.3785, 0.7528], ["O", 0.6248, 0.0752, 0.1858], ["O", 0.6844, 0.631, 0.0713], ["O", 0.0308, 0.3571, 0.6336], ["O", 0.0893, 0.9824, 0.3775], ["O", 0.0423, 0.7954, 0.1646], ["Si", 0.8265, 0.3449, 0.2628], ["Si", 0.0759, 0.2927, 0.5258], ["O", 0.1493, 0.52, 0.738], ["O", 0.818, 0.0951, 0.0313], ["O", 0.6476, 0.6954, 0.5031], ["O", 0.7381, 0.5916, 0.8296], ["O", 0.255, 0.3347, 0.7807], ["Mg", 0.68, 0.18, 0.0799], ["Si", 0.5224, 0.3177, 0.9558], ["O", 0.8415, 0.3968, 0.9682], ["Mg", 0.621, 0.1944, 0.3101], ["Mg", 0.109, 0.3325, 0.2692], ["O", 0.8317, 0.6019, 0.4233], ["Si", 0.2727, 0.118, 0.5903], ["O", 0.7942, 0.2238, 0.5851], ["Mg", 0.1997, 0.7522, 0.1642], ["Si", 0.7658, 0.5902, 0.305], ["O", 0.0283, 0.807, 0.9484], ["O", 0.0598, 0.5172, 0.2542], ["Si", 0.2936, 0.5029, 0.1351], ["O", 0.2598, 0.3821, 0.1862], ["Si", 0.8443, 0.2188, 0.4669], ["O", 0.6303, 0.8454, 0.13], ["O", 0.3601, 0.4884, 0.0251], ["O", 0.3646, 0.3397, 0.4525], ["Si", 0.8689, 0.8816, 0.568], ["O", 0.8555, 0.7428, 0.5885], ["Si", 0.3497, 0.9529, 0.1866], ["O", 0.3275, 0.0664, 0.107], ["Si", 0.079, 0.9204, 0.8881], ["O", 0.4989, 0.5173, 0.4959], ["Si", 0.3061, 0.0329, 0.9725], ["Si", 0.5603, 0.6215, 0.4289], ["O", 0.9795, 0.2048, 0.4753], ["O", 0.263, 0.9699, 0.2844], ["O", 0.8666, 0.8986, 0.4333], ["O", 0.77, 0.9501, 0.6197], ["Si", 0.0548, 0.5355, 0.1245], ["Si", 0.3319, 0.2253, 0.8118], ["O", 0.4554, 0.7008, 0.3848], ["O", 0.9766, 0.0155, 0.8834], ["O", 0.1256, 0.8869, 0.7689], ["O", 0.9251, 0.521, 0.7332], ["O", 0.8091, 0.332, 0.3962], ["Si", 0.9688, 0.356, 0.967], ["Si", 0.7151, 0.2586, 0.8181], ["O", 0.3369, 0.1433, 0.7061], ["O", 0.5649, 0.2399, 0.4743], ["O", 0.4701, 0.9352, 0.2441], ["Si", 0.2753, 0.4665, 0.7432], ["O", 0.4689, 0.6773, 0.9516], ["O", 0.8386, 0.8052, 0.0616], ["Si", 0.731, 0.7448, 0.122], ["Si", 0.1202, 0.8916, 0.6352], ["Si", 0.7905, 0.9824, 0.3564], ["O", 0.9848, 0.2164, 0.988], ["O", 0.362, 0.5864, 0.2225], ["O", 0.8544, 0.997, 0.2446], ["O", 0.9901, 0.9295, 0.6114], ["O", 0.4878, 0.2668, 0.0694], ["O", 0.7491, 0.5375, 0.6129], ["Mg", 0.4567, 0.8229, 0.0074], ["Si", 0.7738, 0.6468, 0.5353], ["O", 0.4533, 0.2786, 0.847], ["Si", 0.4383, 0.5492, 0.933], ["Si", 0.6026, 0.9461, 0.2206], ["O", 0.6319, 0.5668, 0.3305], ["O", 0.9434, 0.2829, 0.2316], ["O", 0.2328, 0.7349, 0.3264], ["Si", 0.0344, 0.4412, 0.7389], ["O", 0.4136, 0.9637, 0.9386], ["O", 0.721, 0.2783, 0.2065], ["O", 0.8273, 0.1726, 0.8284], ["O", 0.3668, 0.1194, 0.4958], ["O", 0.066, 0.0422, 0.1795], ["O", 0.2839, 0.1572, 0.915], ["O", 0.1847, 0.9668, 0.9609], ["O", 0.1953, 0.1893, 0.2909], ["Si", 0.3713, 0.4658, 0.5015], ["Mg", 0.6479, 0.2932, 0.6023], ["Mg", 0.2054, 0.8743, 0.429], ["Si", 0.4351, 0.2215, 0.432], ["O", 0.9671, 0.6198, 0.0614], ["O", 0.6525, 0.2649, 0.9361], ["O", 0.8181, 0.4832, 0.2396], ["O", 0.0306, 0.371, 0.8513], ["O", 0.1049, 0.3857, 0.4332], ["O", 0.4505, 0.199, 0.3039], ["O", 0.2899, 0.5511, 0.4243], ["Mg", 0.9259, 0.1274, 0.1601], ["Mg", 0.1165, 0.5457, 0.3999], ["O", 0.6667, 0.9249, 0.3374], ["O", 0.3674, 0.5302, 0.819], ["Mg", 0.9894, 0.911, 0.2646], ["Si", 0.338, 0.6488, 0.3371], ["Si", 0.7887, 0.514, 0.7403], ["Si", 0.15, 0.0606, 0.2834], ["O", 0.6385, 0.1894, 0.7306], ["Si", 0.9019, 0.1187, 0.9333], ["O", 0.1554, 0.7886, 0.557], ["O", 0.5475, 0.4572, 0.9405]]}, "run_times": ["r²SCAN and HSE06 on the channel's crystal in our DFT code (8 atoms): 40 s on 16 vCPUs (AMD EPYC).", "melt, quench and vibrations of the glass with PET-MAD, 6 runs (119 atoms): 2,478 to 2,575 s each on 4 vCPUs (AMD EPYC).", "r²SCAN relaxation of the glass in our DFT code, 6 runs (119 atoms): 84 to 289 s each on 16 vCPUs (AMD EPYC).", "levels of the glass in our DFT code, once with HSE06 and twice with dielectric-dependent PBE0, 6 runs (119 atoms): 257 to 471 s each on 16 vCPUs (AMD EPYC, Intel Xeon).", "melt and quench of the insulator on the channel with PET-MAD, 10 runs (239 atoms): 712 to 1,628 s each on 16 vCPUs (AMD EPYC, Intel Xeon).", "r²SCAN relaxation of the stack in our DFT code, 10 runs (239 atoms): 138 to 617 s each on 16 vCPUs (AMD EPYC, Intel Xeon)."]}